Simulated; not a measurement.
{"formula": "AsI3F6", "space_group": "P-1", "property": "orbital make-up of the electronic states", "method": {"name": "r²SCAN+rVV10, with Löwdin's projections of the states", "program": "our DFT code", "known_error": "In our tests on 61 crystals, our DFT code and VASP agreed within 0.05 eV on a centre and 1 point on a share nine times in ten, but another choice of orbitals often changes a share by 10 to 60% of itself, and typically moves a centre by 0.1 eV, or by 0.3 for an early metal's d and 0.7 for a metal's p."}, "notes": ["Our DFT code projects the states on free atoms' orbitals, made orthogonal by Löwdin's method, and our own script averages over energy, so counts and shares are approximate.", "A shell's centre is the mean energy of the middle 80% of its filled states, over all its element's atoms, and its marks are the means around their 10% and 90% points. Its count includes its share of the bonds, so a formally empty shell has one too.", "What a shell has below the lowest energy that is counted, as in the 2s bands of N, O and F, is left out, so its count can be short.", "Energies are from the valence-band top, and states are counted down to −12 eV, or −17 for As 4s. A shell may have gaps between its marks, so its centre is a mean and needn't be a level. Weight in a distant band can pull a mark far out, and the centre too.", "The shares of the highest filled and the lowest empty state are means over any states that are degenerate with them. Those within 0.3 eV can differ, since a flatter band nearby can outweigh that state.", "The rest of the states lies in shells that aren't named, such as most elements' outer s, or in no orbital, as between the atoms.", "These states are calculated without spin–orbit coupling, which would split I 5p."], "caution": "The crystal's structure or ground state is in some doubt; see the notes after the results.", "structure": {"cell": {"a": 5.667, "b": 7.933, "c": 10.324, "alpha": 90.88, "beta": 77.01, "gamma": 78.87}, "sites": [["As", "2i", 0.0466, 0.2306, 0.1912], ["I", "2i", 0.2712, 0.2371, 0.5323], ["I", "2i", 0.3155, 0.159, 0.7797], ["I", "2i", 0.405, 0.6268, 0.166], ["F", "2i", 0.0259, 0.0425, 0.2756], ["F", "2i", 0.078, 0.4187, 0.1089], ["F", "2i", 0.1643, 0.8104, 0.8965], ["F", "2i", 0.1845, 0.6539, 0.6835], ["F", "2i", 0.2688, 0.269, 0.2772], ["F", "2i", 0.2873, 0.1135, 0.0681]], "relaxed_in": "r²SCAN+rVV10", "starting_structure": "a measured one from the Crystallography Open Database"}, "values": {"filled_shells": {"As 4s": {"electrons_per_atom": 0.6, "centre_eV": -11.21, "lower_mark_eV": -11.4, "upper_mark_eV": -11.0}, "As 4p": {"electrons_per_atom": 0.9, "centre_eV": -7.46, "lower_mark_eV": -7.6, "upper_mark_eV": -6.6}, "I 5p": {"electrons_per_atom": 4.6, "centre_eV": -2.08, "lower_mark_eV": -5.0, "upper_mark_eV": -0.4}, "F 2p": {"electrons_per_atom": 5.5, "centre_eV": -4.65, "lower_mark_eV": -7.6, "upper_mark_eV": -3.2}}, "shares_within_0.3_eV_of_the_valence_band_top_percent": {"I 5p": 98, "F 2p": 1, "the rest": 1}, "shares_within_0.3_eV_of_the_conduction_band_bottom_percent": {"I 5p": 89, "F 2p": 3, "As 4s": 1, "the rest": 6}, "shares_of_the_highest_filled_state_percent": {"I 5p": 99, "F 2p": 1}, "shares_of_the_lowest_empty_state_percent": {"I 5p": 88, "F 2p": 3, "As 4s": 2, "the rest": 7}}, "ground_state": {"method": "r²SCAN+rVV10", "program": "our DFT code", "energy_above_hull_meV_per_atom": 6, "magnetic_order": "none"}, "notes_on_the_results": {"notes": ["The remaining notes are on the crystal's structure and ground state.", "Its volume ends 8% smaller than in the measured structure from which it began. The calculation leaves out thermal and zero-point expansion.", "In our tests on crystals of molecules, so narrow a gap in r²SCAN+rVV10 was typically 25 to 40% narrower than HSE06's, which may itself be too narrow."]}, "run_times": {"this_property": ["Our DFT code, r²SCAN+rVV10 single point with density of states (20 atoms, 60 k-points, 420-point k-mesh for the density of states): 58 s on 16 vCPUs (AMD EPYC)."]}}